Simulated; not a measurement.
{"series": "AlH(CH3)2F* + TiF3* → Al(CH3)2F* + TiHF3*, on the clean faces of conductors", "what_changes": "the face", "about": "These values are gathered from the members' own records, and the series may have further members that aren't given here. A pair of members is compared in the methods that have both. The methods disagree on it if two put it in opposite orders, each by more than any stated margin, and it's otherwise too close to tell if one is within that margin. Signs are counted likewise. A percentage is null where the mean size is within the margin. Agreement between methods doesn't show that they're right.", "quantities": [{"quantity": "the reaction's energy, in eV", "methods_and_checks": ["Plane-wave PAW DFT. rev-vdW-DF2 made the structures and vibrations, from starts that learned potentials proposed, and r²SCAN+rVV10, optB88-vdW and RPBE are single points on those structures. optB88-vdW is close kin to rev-vdW-DF2, so their agreement shows little, and RPBE has no dispersion, so it binds large fragments too weakly. A star marks what is adsorbed. Each fragment is alone in its cell on a clean face, where a film that grows is crowded and rough. Energies are electronic, with no zero-point energy unless they say so. Against 9 binding energies of H, O and small molecules on Ru, Rh and Ir, derived from measurements, the mean absolute error was 0.33 eV (29% of the mean size) in rev-vdW-DF2, 0.49 (43%) in r²SCAN+rVV10, 0.33 (29%) in optB88-vdW and 0.29 (25%) in RPBE. In rev-vdW-DF2, all of them were too strong. RPBE's error is mostly that of NH₃ and two alkanes, which it binds too weakly or not at all. In rev-vdW-DF2, 7 differences between them of over 0.2 eV (0.61 on average) were 25% off, and 100% had the right sign. So rev-vdW-DF2 missed our pass mark (0.2 eV and 25%, with differences under 50% off and 85% right in sign). Trends between faces are barely tested. No measured case had a halogen, a precursor or a large ligand, or was on Mo or a compound. In all 26 whole reactions that were checked against tabulated enthalpies (of metal halides, carbonyls and RuO₄), all four methods put the way from the gaseous precursor to the film too far uphill, by a mean 1.6 to 1.9 eV a molecule (47% to 57% of the mean size). Their spread doesn't show this error, and how it's shared among the steps is unknown."], "members": [{"member": "Al₃Ti(110)", "note": "TiF3* has a moment in r²SCAN+rVV10 that differs from rev-vdW-DF2's by over 2 μB, so that energy may include the slab's own magnetism.", "rev-vdW-DF2": -0.57, "r²SCAN+rVV10": -0.58, "optB88-vdW": -0.43, "RPBE": -0.28}, {"member": "γ-TiAl(110)", "note": "TiF3* has a moment, but r²SCAN+rVV10 would make the whole slab a magnet. So that method ran without spin, and its energy includes rev-vdW-DF2's change with spin, of -0.01 eV. TiF3* has a moment in RPBE that differs from rev-vdW-DF2's by over 2 μB, so that energy may include the slab's own magnetism.", "rev-vdW-DF2": -0.61, "r²SCAN+rVV10": -0.82, "optB88-vdW": -0.49, "RPBE": -0.33}], "agreement": {"margin": 0.05, "all methods but RPBE": {"on_each_member's_sign": {"agree": 2, "disagree": 0}, "on_each_pair's_order": {"agree": 0, "disagree": 0, "too_close_to_tell": 1}}, "all methods": {"on_each_member's_sign": {"agree": 2, "disagree": 0}, "on_each_pair's_order": {"agree": 0, "disagree": 0, "too_close_to_tell": 1}}, "r²SCAN+rVV10 against rev-vdW-DF2": {"on_each_member's_sign": {"agree": 2, "disagree": 0}, "on_each_pair's_order": {"agree": 0, "disagree": 0, "too_close_to_tell": 1}, "mean_difference": -0.11, "mean_absolute_difference_as_percent_of_the_mean_size": 18.6, "mean_absolute_difference_in_changes_between_members_as_percent_of_their_mean_size": null}, "optB88-vdW against rev-vdW-DF2": {"on_each_member's_sign": {"agree": 2, "disagree": 0}, "on_each_pair's_order": {"agree": 0, "disagree": 0, "too_close_to_tell": 1}, "mean_difference": 0.13, "mean_absolute_difference_as_percent_of_the_mean_size": 22.0, "mean_absolute_difference_in_changes_between_members_as_percent_of_their_mean_size": null}, "RPBE against rev-vdW-DF2": {"on_each_member's_sign": {"agree": 2, "disagree": 0}, "on_each_pair's_order": {"agree": 0, "disagree": 0, "too_close_to_tell": 1}, "mean_difference": 0.285, "mean_absolute_difference_as_percent_of_the_mean_size": 48.3, "mean_absolute_difference_in_changes_between_members_as_percent_of_their_mean_size": null}}}, {"quantity": "the barrier, as the rise from the reactants to the highest of them, the top and the products, in eV", "methods_and_checks": ["Plane-wave PAW DFT. rev-vdW-DF2 made the structures and vibrations, from starts that learned potentials proposed, and r²SCAN+rVV10, optB88-vdW and RPBE are single points on those structures. optB88-vdW is close kin to rev-vdW-DF2, so their agreement shows little, and RPBE has no dispersion, so it binds large fragments too weakly. A star marks what is adsorbed. Each fragment is alone in its cell on a clean face, where a film that grows is crowded and rough. Energies are electronic, with no zero-point energy unless they say so. Against 15 barriers of small molecules on Ru, Rh, Ir and NiAl, derived from measurements (three are those of functionals that match molecular beams, one of them RPBE), the mean absolute error was 0.41 eV (46% of the mean size) in rev-vdW-DF2, 0.50 (55%) in r²SCAN+rVV10, 0.35 (39%) in optB88-vdW and 0.16 (18%) in RPBE. On average rev-vdW-DF2 put the 7 from the gas 0.56 eV (77%) too low, the 5 splittings on the surface 0.29 eV (31%) too low and the 3 recombinations 0.28 eV (22%) too high. In rev-vdW-DF2, 29 differences between them of over 0.2 eV (0.87 on average) were 58% off, and 86% had the right sign. So rev-vdW-DF2 missed our pass mark (0.2 eV and 25%, with differences under 50% off and 85% right in sign). RPBE met it. Trends between faces are barely tested. No measured case had a halogen, a precursor or a large ligand, or was on Mo or a silicide. In all 26 whole reactions that were checked against tabulated enthalpies (of metal halides, carbonyls and RuO₄), all four methods put the way from the gaseous precursor to the film too far uphill, by a mean 1.6 to 1.9 eV a molecule (47% to 57% of the mean size). Their spread doesn't show this error, and how it's shared among the steps is unknown."], "members": [{"member": "Al₃Ti(110)", "note": "TiF3* has a moment in r²SCAN+rVV10 that differs from rev-vdW-DF2's by over 2 μB, so that energy may include the slab's own magnetism.", "rev-vdW-DF2": 0.24, "r²SCAN+rVV10": 0.41, "optB88-vdW": 0.28, "RPBE": 0.36}, {"member": "γ-TiAl(110)", "note": "TiF3* has a moment, but r²SCAN+rVV10 would make the whole slab a magnet. So that method ran without spin, and its energy includes rev-vdW-DF2's change with spin, of -0.01 eV. TiF3* has a moment in RPBE that differs from rev-vdW-DF2's by over 2 μB, so that energy may include the slab's own magnetism. The minimum just before the top, with the reactants side by side, lies 0.36 eV below them apart, so the barrier from there is that much higher.", "rev-vdW-DF2": 0.0, "r²SCAN+rVV10": 0.0, "optB88-vdW": 0.0, "RPBE": 0.27}], "agreement": {"margin": 0.05, "all methods but RPBE": {"on_each_member's_sign": {"agree": 1, "disagree": 0, "too_close_to_tell": 1}, "on_each_pair's_order": {"agree": 1, "disagree": 0}}, "all methods": {"on_each_member's_sign": {"agree": 1, "disagree": 0, "too_close_to_tell": 1}, "on_each_pair's_order": {"agree": 1, "disagree": 0}}, "r²SCAN+rVV10 against rev-vdW-DF2": {"on_each_member's_sign": {"agree": 1, "disagree": 0, "too_close_to_tell": 1}, "on_each_pair's_order": {"agree": 1, "disagree": 0}, "mean_difference": 0.085, "mean_absolute_difference_as_percent_of_the_mean_size": 70.8, "mean_absolute_difference_in_changes_between_members_as_percent_of_their_mean_size": 70.8}, "optB88-vdW against rev-vdW-DF2": {"on_each_member's_sign": {"agree": 1, "disagree": 0, "too_close_to_tell": 1}, "on_each_pair's_order": {"agree": 1, "disagree": 0}, "mean_difference": 0.02, "mean_absolute_difference_as_percent_of_the_mean_size": 16.7, "mean_absolute_difference_in_changes_between_members_as_percent_of_their_mean_size": 16.7}, "RPBE against rev-vdW-DF2": {"on_each_member's_sign": {"agree": 1, "disagree": 0, "too_close_to_tell": 1}, "on_each_pair's_order": {"agree": 1, "disagree": 0}, "mean_difference": 0.195, "mean_absolute_difference_as_percent_of_the_mean_size": 162.5, "mean_absolute_difference_in_changes_between_members_as_percent_of_their_mean_size": 62.5}}}]}